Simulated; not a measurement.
{"formula": "ZrRhIrZn", "space_group": "F-43m", "property": "Mössbauer parameters", "of": {"nucleus": "193Ir"}, "method": {"name": "r²SCAN", "program": "dft", "known_error": "In our tests its isomer shifts missed 7 measured ones by 0.12 mm/s on average, of a range of 2.5, but none was in an alloy."}, "notes": ["The parameters are for atoms at rest. They are calculated with harder PAW data than usual. Velocities are for the γ ray of 73 keV.", "The isomer shift is against Ir metal, from the density at the nucleus by a straight line that is fitted to the measured shifts of 7 sites. So few sites make the known error itself unsure, and five of them are complex ions, which we calculated in salts of our own choice.", "The values leave out spin–orbit coupling."], "values": {"sites": {"Ir": {"isomer_shift_mm_per_s": 0.16, "quadrupole_splitting_mm_per_s": 0}}}, "structure": {"cell": {"a": 6.283}, "sites": [["Zr", "4a", 0, 0, 0], ["Rh", "4c", 0.25, 0.25, 0.25], ["Ir", "4d", 0.75, 0.75, 0.75], ["Zn", "4b", 0.5, 0.5, 0.5]], "relaxed_in": "r²SCAN", "starting_structure": "a calculated one from the Open Quantum Materials Database"}, "ground_state": {"method": "r²SCAN", "program": "dft", "energy_above_hull_meV_per_atom": 0, "magnetic_order": "none"}, "notes_on_the_results": {"notes": ["By Löwdin's projections, Ir's d orbitals hold 8.20 electrons. These counts move charge from anions to cations, so they compare only between sites with like neighbours, and to about 0.03 electron."]}, "run_times": {"this_property": ["r²SCAN single point with electric field gradients, 2 runs (4 atoms, 800 eV cutoff): 40 s (19×19×19 k-mesh) and 76 s (25×25×25 k-mesh) on 4 vCPUs (AMD EPYC).", "r²SCAN single point (4 atoms, 15×15×15 k-mesh): 10 s on 4 vCPUs (AMD EPYC).", "Together these used 8.4 vCPU-minutes."]}}